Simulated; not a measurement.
{"formula": "AgC5O3NH4S", "space_group": "C2", "property": "band gap under pressure", "method": {"name": "r²SCAN+rVV10, from cells of slightly less and more volume with the shape and atoms relaxed, at 0 K", "program": "dft", "known_error": "In our tests of r²SCAN on nine mostly stiff crystals without moments, the gap's dE/d ln V was on average 1.0 eV from the measured one and its dE/dP 7 meV per GPa, though a soft crystal's error per GPa can be many times that."}, "notes": ["Its molecules, chains or layers are only weakly bound to one another, so the modulus, and any slope per GPa, is rough.", "The remaining notes are on the crystal's structure and ground state.", "r²SCAN+rVV10 puts Cu's and Ag's filled d levels too high, so such a compound's gap is typically 0.6 to 1.1 eV too narrow, and can close."], "values": {"gap_slope_with_pressure_meV_per_GPa": -74.4, "gap_slope_with_log_volume_eV": 1.76, "least_direct_gap_slope_with_log_volume_eV": 1.51, "hydrostatic_bulk_modulus_GPa": 23.7}, "structure": {"cell": {"a": 14.829, "b": 5.332, "c": 7.956, "beta": 95.23}, "sites": [["Ag", "2a", 0, 0, 0], ["Ag", "2b", 0, 0.1071, 0.5], ["C", "4c", 0.1434, 0.2584, 0.2575], ["C", "4c", 0.165, 0.8707, 0.3848], ["C", "4c", 0.2174, 0.5429, 0.7646], ["C", "4c", 0.2278, 0.2491, 0.1952], ["C", "4c", 0.2498, 0.3485, 0.6707], ["O", "4c", 0.0474, 0.6415, 0.6889], ["O", "4c", 0.0889, 0.2583, 0.8448], ["O", "4c", 0.1078, 0.6678, 0.9853], ["N", "4c", 0.1132, 0.075, 0.3532], ["H", "4c", 0.0988, 0.4172, 0.2314], ["H", "4c", 0.1358, 0.7252, 0.4582], ["H", "4c", 0.2092, 0.1828, 0.6425], ["H", "4c", 0.2499, 0.9005, 0.8817], ["S", "4c", 0.105, 0.528, 0.8264]], "relaxed_in": "r²SCAN+rVV10", "starting_structure": "a measured one from the Crystallography Open Database"}, "ground_state": {"method": "r²SCAN+rVV10", "program": "dft", "energy_above_hull_meV_per_atom": 286, "band_gap_eV": 2.52, "magnetic_order": "none"}, "notes_on_the_results": {"notes": ["With 2% less and more volume (steps of 0.02 in ln V), and the shape and atoms relaxed, the pressure changes by +0.51 and −0.44 GPa, which is a bulk modulus of 23.7 GPa. Each 1% of volume changes a by 0.20%, b by 0.42% and c by 0.32%, and the angles too.", "The r²SCAN+rVV10 gap changes by −36 meV when squeezed and by +35 meV when stretched, so dE/d ln V is 1.76 eV and dE/dP is −74.4 meV per GPa.", "The least direct gap changes by −33 meV when squeezed and by +28 meV when stretched, so its dE/d ln V is 1.51 eV and its dE/dP is −63.7 meV per GPa."]}, "run_times": {"this_property": ["r²SCAN+rVV10 relaxation in a fixed cell, 9 runs (30 atoms, 144 k-points): from 21 s (1 step) to 65 s (7 steps) on 16 vCPUs (AMD EPYC), summing to 6.9 min.", "r²SCAN+rVV10 single point with band energies, 3 runs (30 atoms, 36 k-points, bands at 52 k-points): 11 to 17 s each on 16 vCPUs (AMD EPYC), summing to 44 s.", "Together these used 2.0 vCPU-hours."]}}